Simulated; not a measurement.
{"formula": "MgNiSiO4", "space_group": "Pnma", "property": "relaxed structure and formation energy", "method": {"name": "r²SCAN+U (U = 2.4 eV on Ni)", "program": "dft", "known_error": "On oxides and halides with a U in our tests, it missed measured formation enthalpies by 0.03 eV per atom and volumes by 1% on average. Its competing phases and elements may have used any of our builds. Put on one zero, their energies agreed within 0.13 meV per atom in nine of ten, but about one magnetic run in fifty ended in another state."}, "notes": ["A learned potential took the relaxation's first steps, and DFT finished it. No distortion of lower symmetry was looked for, except any that an order of spins or orbitals brings, so the crystal may be unstable against one.", "The hull is built from a list of measured and predicted phases of these elements, in the same method. Most of those were relaxed by a learned potential and then loosely by DFT, which in a few left the potential's cell as it was.", "The energies of the metals with a U, and of O₂, F₂ and Cl₂, each have a shift that is fitted to measured formation enthalpies.", "A label such as O1 counts that element's sites, in the structure's order.", "The formation energy is relative to hcp Mg, Ni's fitted energy, diamond Si and O₂'s fitted energy.", "The relaxed crystal is itself among the listed phases, one from the Materials Project.", "In our tests on oxides of divalent Mn or Ni, the gap in r²SCAN with a U was mostly too narrow, by up to 1.8 eV.", "r²SCAN+U can choose the wrong magnetic order, or give one to a crystal that really has none."], "structure": {"cell": {"a": 10.073, "b": 5.961, "c": 4.755}, "sites": [["Mg", "4a", 0, 0, 0], ["Ni", "4c", 0.2262, 0.25, 0.4954], ["Si", "4c", 0.405, 0.25, 0.9288], ["O", "4c", 0.0538, 0.25, 0.7208], ["O", "4c", 0.4092, 0.25, 0.2681], ["O", "8d", 0.1639, 0.5313, 0.2768]], "relaxed_in": "r²SCAN+U (U = 2.4 eV on Ni)", "before_relaxation": {"source": "a calculated one from the Materials Project", "space_group": "Pnma", "cell": {"a": 10.231, "b": 6.018, "c": 4.796}, "sites": [["Mg", "4a", 0, 0, 0], ["Ni", "4c", 0.2257, 0.25, 0.4924], ["Si", "4c", 0.4056, 0.25, 0.928], ["O", "4c", 0.054, 0.25, 0.7198], ["O", "4c", 0.4078, 0.25, 0.2676], ["O", "8d", 0.1625, 0.5312, 0.2748]]}}, "values": {"formation_energy_eV_per_atom": -2.592, "energy_above_hull_meV_per_atom": 29, "band_gap_eV": 4.38, "gap_is_direct": false, "least_direct_gap_eV": 4.47, "density_g_per_cm3": 4.07, "volume_Å3_per_atom": 10.2, "magnetic_order": "antiferromagnetic", "kind_of_order_is_decided_in_this_method": true, "net_moment_μB_per_formula_unit": 0.0, "dimensions_of_bonding": 3, "is_polar": false, "nearest_neighbours_Å": {"Si–O": 1.61, "Ni–O": 2.04, "Mg–O": 2.07}, "neighbours": {"Mg": "6 O (4 at 2.07 and 2 at 2.12 Å) [MgO₆ octahedron, angles 75 to 105°]", "Ni": "6 O at 2.04 to 2.17 Å [NiO₆ octahedron, angles 74 to 108°]", "Si": "4 O (1 at 1.61, 2 at 1.64 and 1 at 1.66 Å) [SiO₄ tetrahedron, angles 101 to 117°]", "O1": "1 Si at 1.66 Å, 1 Ni at 2.04 Å and 2 Mg at 2.07 Å", "O2": "1 Si at 1.61 Å, 2 Mg at 2.07 Å and 1 Ni at 2.14 Å", "O3": "1 Si at 1.64 Å, 2 Ni at 2.07 and 2.17 Å and 1 Mg at 2.12 Å"}, "shortest_distances_of_other_pairs_Å": {"Mg–Si": 2.7, "Ni–Si": 2.74, "Mg–Mg": 2.98, "Mg–Ni": 3.13, "Si–Si": 3.61, "Ni–Ni": 3.84}, "lowest_mixture_of_other_formulas": [{"formula": "Mg7NiSi4O16", "space_group": "P-1", "share_of_atoms": 0.571, "formation_energy_eV_per_atom": -3.029, "structure_is_by_analogy": true}, {"formula": "Ni2SiO4", "space_group": "Fd-3m", "share_of_atoms": 0.429, "formation_energy_eV_per_atom": -2.048, "structure_is_from": "the Materials Project"}], "energy_above_that_mixture_meV_per_atom": 16}, "notes_on_the_results": {"notes": ["Through its 6 O, Mg shares edges with 2 Mg, 2 Ni and 2 Si, and corners with 4 Ni and 2 Si. Through its 6 O, Ni shares edges with 2 Mg and 1 Si, and corners with 4 Mg, 4 Ni (Ni–O–Ni 130°) and 4 Si. Through its 4 O, Si shares edges with 2 Mg and 1 Ni, and corners with 2 Mg and 4 Ni.", "The crystal lies 29 meV per atom above another structure of this formula, one from OQMD in space group Pnma too but with its atoms arranged differently. That structure has a formation energy of −2.621 eV per atom and 10.3 Å³ per atom, and is listed with 28 atoms in its primitive cell. On its own mesh of k-points, that structure's gap is 3.8 eV in r²SCAN+U (a full calculation may find another magnetic order, and a gap that differs by about 1 eV).", "Occupations of the d shells' natural orbitals, out of 1 for each spin, with U = 2.4 eV on Ni: Ni, majority 1.00 × 5 and minority 1.00 × 3, 0.13, 0.12.", "The band gap is indirect, from Γ to the zone-boundary point k = (0, 0.5, 0.5). The least direct gap lies at the zone-boundary point k = (0, 0.5, 0.5). Here k is in the reciprocal axes of the conventional cell."]}, "run_times": {"relaxation_and_ground_state": ["The learned potential PET-OMat, first guess at the structure, which DFT may not use (28 atoms): 8 s on 4 vCPUs (Intel Xeon).", "r²SCAN+U single point, 21 runs: from 8 s (28 atoms, 24 k-points, light settings) to 2.1 min (28 atoms, 144 k-points, spin-polarised) on 4 vCPUs, summing to 12 min.", "r²SCAN+U relaxation, 2 runs (28 atoms, spin-polarised, 4 steps): 93 s (36 k-points) and 5.2 min (144 k-points) on 4 vCPUs.", "r²SCAN+U single point with band energies (28 atoms, 144 k-points, bands at 72 k-points, spin-polarised): 46 s on 16 vCPUs (Intel Xeon).", "r²SCAN+U single point with band energies (28 atoms, 144 k-points, bands at 25 k-points, spin-polarised): 2.2 min on 4 vCPUs (Intel Xeon).", "Together these used 96 vCPU-minutes."]}}